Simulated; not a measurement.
{"formula": "LaRhCuGaSn", "space_group": "P4/nmm", "property": "plasma frequency and Fermi velocity", "method": {"name": "r²SCAN", "program": "The DFT code and BoltzTraP2 26.3.1", "known_error": "In our tests on 28 metals, its plasma frequencies missed the measured ones by 13% in the median and were mostly too high, most of all in the magnets Fe and FeSn, at 1.7 and 2.6 times the measured."}, "notes": ["BoltzTraP2 interpolated the bands from 252 irreducible k-points. The sums over the Fermi surface are at 300 K, without spin–orbit coupling. The plasma frequency is Drude's, unscreened. All electrons are taken to have one mean free path λ, which isn't calculated. Correlations that make electrons heavier are left out."], "values": {"plasma_frequency_eV": 4.39, "rms_fermi_velocity_1e5_m_per_s": 5.4, "resistivity_times_mean_free_path_1e-16_ohm_m2": 15.0, "lowest_plasma_frequency_eV": 2.85, "highest_plasma_frequency_eV": 4.98, "resistivity_times_mean_free_path_along_best_axis_1e-16_ohm_m2": 11.4, "resistivity_times_mean_free_path_along_worst_axis_1e-16_ohm_m2": 41.5}, "structure": {"origin_choice": 2, "cell": {"a": 4.496, "c": 9.981}, "sites": [["La", "2c", 0.25, 0.25, 0.2356], ["Rh", "2c", 0.25, 0.25, 0.6447], ["Cu", "2a", 0.75, 0.25, 0], ["Ga", "2c", 0.25, 0.25, 0.8888], ["Sn", "2b", 0.75, 0.25, 0.5]], "relaxed_in": "r²SCAN", "starting_structure": "a calculated one from the Open Quantum Materials Database"}, "ground_state": {"method": "r²SCAN", "program": "dft", "energy_above_hull_meV_per_atom": 68, "magnetic_order": "none"}, "notes_on_the_results": {"notes": ["The plasma frequency is 4.98 eV in the ab plane and 2.85 along c, with a root mean square of 4.39. On their own k-mesh, these sums have 0.51 states per eV and atom at the Fermi level.", "The resistivity times λ is 11.4 × 10⁻¹⁶ Ω m² in the ab plane and 41.5 along c, with a harmonic mean of 15.0."]}, "run_times": {"this_property": ["r²SCAN single point with band energies (10 atoms, 216 k-points, bands at 50 k-points): 41 s on 4 vCPUs (Intel Xeon).", "r²SCAN single point with band energies, 4 runs (10 atoms, 216 k-points): from 10 s (bands at 252 k-points) to 28 s (bands at 320 k-points) on 16 vCPUs, summing to 73 s.", "BoltzTraP2, band interpolation and Boltzmann transport, 3 runs (10 atoms, 8 bands): from 5 s (50 irreducible k-points) to 7 s (252 irreducible k-points) on 4 vCPUs (AMD EPYC), summing to 19 s.", "Together these used 23 vCPU-minutes."]}}